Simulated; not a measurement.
{"property": "core-level binding energies and their shifts (XPS)", "surface": "fluorinated monoclinic HfO₂(-111), with 18.3 F per nm²", "species": "Hacac (acetylacetone (enol)), adsorbed whole. 1 of its O is bonded to 1 Hf of the surface. It donates 1 hydrogen bond. Within the slab 3 Hf–O and 2 Hf–F bonds opened and 2 Hf–F bonds formed.", "structure_from": "r²SCAN+rVV10 in our DFT code relaxed it, after a search with a learned potential. It's the lowest structure found in which the adsorbate stays whole, and its reactions, which may lead lower, weren't searched for. In that functional it lies at -1.54 eV from the clean slab and the free adsorbate.", "series": ["Core levels after adsorption of the β-diketones on fluorinated monoclinic HfO₂(-111), with 18.3 F per nm², changing the end groups", "Core levels after adsorption of Hacac on fluorinated crystalline oxides, changing the oxide", "Core levels after adsorption of Hacac on monoclinic HfO₂(-111), changing how the surface is ended"], "slab": "The slab was cut from the bulk crystal, with 3 trilayers, of which the lowest is held. Some of the top layer's O were each exchanged for two F, at places that were sought with the learned potential PET-MAD and ranked in r²SCAN+rVV10. That layer is an oxyfluoride, with about a quarter of the F below the surface. Its back has the same ending, which is held too. Here its cell has 48 F, 36 Hf, 50 O, 5 C and 8 H in all, on 1.31 nm², which makes 0.76 of the added species per nm². The clean face is metastable, as a rearranged form of a slab of 132 atoms lies about 2.0 eV lower in r²SCAN+rVV10.", "definition": "A binding energy is the energy that takes one electron out of that atom's core shell, with the other electrons relaxed and the nuclei held, as in the main line of an X-ray photoelectron spectrum (XPS). It counts from the clean face's vacuum level, with the substrate's own lines held where they are on the clean face, as spectra are aligned in practice. A measured spectrum counts from the sample's Fermi level, and so lies several eV lower, so it's the distances between the lines here, the substrate's included, that compare with one. A shift is this line less the other, so that a positive one is a higher binding energy. Its initial-state part is the change in the depth of the shell's Kohn–Sham level without a hole, and its final-state part is the rest, which is negative where the hole is better screened. Satellites, multiplets and vibrations are left out.", "method": "Plane-wave PAW DFT in VASP 6.6.1, in r²SCAN, HSE06 and PBEsol, all on that one structure, with a cutoff of 450 eV, real-space projectors, Gaussian smearing of 0.05 eV, the Γ point, and the Coulomb kernel cut off across the vacuum. The PAW files are F, Hf_sv_GW, O, C and H. Each energy is the difference of two self-consistent total energies, with and without the hole (ΔSCF). The hole is spherical and has no spin, and the rest of the core is frozen. The runs have no spin. The electron leaves the slab. Our own classical correction turns the thin slab, with a hole in every cell, into a thick solid with one hole. It treats the hole as a charge in a layered dielectric (after Komsa and Pasquarello, Phys. Rev. Lett. 110, 095505, 2013), whose permittivity is the slab's own answer to a field in r²SCAN. With a hole the bands' fillings are held, with few or no empty bands, so VASP's warnings of too few bands and of their order are expected. The energy is minimised until a step gains under 3 meV, or for at most 16 steps (twice, if those still gain over 30), in PBEsol from the ground state's orbitals, and then in each other functional from the last one's. That aims at the state which grows out of the ground state, though where the hole pulls an empty level down, electrons can drift into it. Charges are Bader's, from critic2, and count the hole's own. They're only a rough guide to a shift, since a hole makes its atom's basin swell, and the border between two atoms of one element moves easily. So a species' gain of Bader electrons overstates what the hole draws from the slab, most of all where its atom is bonded to the surface. A bond here is a distance within about 0.4 Å of the sum of two covalent radii.", "scale": "The calculation gives only differences, so each functional is made to match one measured line of each element, which no shift depends on: O 1s at 539.9 eV in H2O gas (as given by Ozaki et al., 2016); C 1s at 290.84 eV in CH4 gas (as given by Wang and Chong, 2025); Hf 4f7/2 at 14.2 eV from the Fermi level in hafnium (as given by the X-Ray Data Booklet), with HSE06 made to match r²SCAN on HfCl4 gas instead; F 1s at 694.31 eV in HF gas (as given by Beach, 1985). ", "known_errors": "Our lab check was on OH, water and small molecules on oxides, half of them on TiO₂. r²SCAN missed 14 measured shifts between two lines of one element in one sample by 0.30 eV on average, or 11% of their mean size (HSE06 by 0.31 eV and PBEsol by 0.29 eV), and by 1.1 at most, and had the right sign in 14 of the 14 of 0.2 eV or more. It missed 4 distances between lines of unlike elements by 0.34 eV on average, or 0.16% (HSE06 by 0.26 eV and PBEsol by 0.53 eV), and by 0.5 at most. That met our own marks. It had no case like this one, with such a species on this sort of substrate, so these values' errors may be larger. A transition metal's own line in a compound is less sure: r²SCAN missed 6 measured shifts of Ti, Cr, Fe and Co between gases by 0.45 eV on average, or 18% (HSE06 by 0.30 eV). The scale of Hf is set in a metallic crystal, and carries over to other materials less well. On such scales r²SCAN's binding energies of gases were off from measurements by -0.1 to +0.1 eV for Sn, -1.2 to -0.3 eV for Ti, -1.1 to -0.3 eV for Cr, +0.3 to +0.4 eV for Fe and +0.2 to +0.9 eV for Co (at most 0.3%), and no other element was tested. A distance between such a line and another element's has that error too, and shifts between like compounds should be surer. On the molecules by which we chose the PAW files, r²SCAN's shifts differed on average from those of all-electron PySCF, whose whole core relaxes, by 0.03 eV for O (2%; 8 molecules; 0.05 eV in the final-state part alone), 0.05 eV for C (1%; 10 molecules; 0.03 eV in the final-state part alone), 0.04 eV for Hf (2%; 3 molecules; 0.25 eV in the final-state part alone) and 0.03 eV for F (3%; 8 molecules; 0.01 eV in the final-state part alone). In tests on a few insulators and semiconductors, a line moved by 0.03 eV on average and 0.16 at most with the holes twice as far apart, at the same coverage (21 holes, in PBEsol); by 0.03 eV on average and 0.10 at most with a thicker slab (9 holes, in PBEsol); by 0.01 eV on average and 0.08 at most with a finer k-mesh (15 holes, in PBEsol); by 0.03 eV on average and 0.13 at most with a cutoff of 600 eV and exact projectors (9 holes, in r²SCAN). Between our thin slabs of one compound, the distance of the substrate's own lines from each other varies by up to about 0.4 eV (0.7 in SrTiO₃). No shift of a surface species from a free molecule was checked against measurements, and such a one also has the error of the face's vacuum level. The lines are for this coverage, and include the field of the species in the other cells. In three PBEsol tests outside metals, a quarter of the coverage moved a line by 0.14 to 0.37 eV, or 14 to 27% of the species' change to the vacuum level. A line also depends on its structure: bonds 0.02 Å shorter moved one molecule's Hf 4f by 0.22 eV.", "not_calculated": "The lines of 2 further sorts of atom in or beside the species.", "substrate": {"about": "Its own lines are of a hole on one atom near the clean slab's middle, which is only 5 Å under its outermost atoms, moved by their initial-state shifts to the mean of that element's atoms there.", "binding_energy_eV": {"Hf 4f7/2": {"r²SCAN": 23.8, "HSE06": 23.9, "PBEsol": 23.3}, "O 1s": {"r²SCAN": 537.84, "HSE06": 537.95, "PBEsol": 537.83}}, "standard_deviation_of_those_atoms'_levels_in_r²SCAN_eV": {"Hf": 0.08, "O": 0.21}, "electronic_permittivity_in_the_slab's_middle_in_r²SCAN": 4.3, "change_of_the_vacuum_level_from_the_clean_face's_in_r²SCAN_eV": -2.15}, "lines": [{"line": "O 1s", "atom": "O1", "which_is": "O in Hacac, bonded to C, and to Hf of the surface", "atoms_like_it_with_itself": 1, "bond_lengths_ang": {"C": [1.29], "surface Hf": [1.98]}, "height_over_the_clean_face's_outermost_heavy_atom_ang": 1.1, "binding_energy_eV": {"r²SCAN": 539.66, "HSE06": 539.7, "PBEsol": 539.6}, "shifts": [{"from": "the substrate's own line", "eV": {"r²SCAN": 1.82, "HSE06": 1.75, "PBEsol": 1.77}, "initial-state_part_in_r²SCAN_eV": 1.05, "final-state_part_in_r²SCAN_eV": 0.77}, {"from": "free Hacac's O bonded to C", "eV": {"r²SCAN": 2.45, "HSE06": 2.51, "PBEsol": 2.27}, "initial-state_part_in_r²SCAN_eV": 3.59, "final-state_part_in_r²SCAN_eV": -1.14}], "in_r²SCAN": {"bader_charge_without_and_with_the_hole_e": [-1.21, -0.71], "species'_gain_of_bader_electrons_with_the_hole": 0.22, "correction_for_the_hole's_images_already_included_eV": 2.79}}, {"line": "C 1s", "atom": "C2", "which_is": "C in Hacac, bonded to O and 2 C", "atoms_like_it_with_itself": 2, "bond_lengths_ang": {"O": [1.29], "C": [1.39, 1.49]}, "height_over_the_clean_face's_outermost_heavy_atom_ang": 1.9, "binding_energy_eV": {"r²SCAN": 294.84, "HSE06": 295.1, "PBEsol": 294.67}, "shifts": [{"from": "free Hacac's C bonded to O and 2 C (the mean of 2 such atoms, at 292.87 eV in r²SCAN)", "eV": {"r²SCAN": 1.97, "HSE06": 2.05, "PBEsol": 1.82}, "initial-state_part_in_r²SCAN_eV": 3.18, "final-state_part_in_r²SCAN_eV": -1.21}], "in_r²SCAN": {"bader_charge_without_and_with_the_hole_e": [0.71, -0.35], "species'_gain_of_bader_electrons_with_the_hole": 0.15, "correction_for_the_hole's_images_already_included_eV": 2.91}}, {"line": "O 1s", "atom": "O3", "which_is": "O in Hacac, bonded to H and C", "atoms_like_it_with_itself": 1, "bond_lengths_ang": {"H": [0.99], "C": [1.3]}, "hydrogen_bonds": ["donated to F, 1.75 Å from the H"], "height_over_the_clean_face's_outermost_heavy_atom_ang": 1.3, "binding_energy_eV": {"r²SCAN": 540.91, "HSE06": 540.97, "PBEsol": 540.8}, "shifts": [{"from": "the substrate's own line", "eV": {"r²SCAN": 3.08, "HSE06": 3.02, "PBEsol": 2.97}, "initial-state_part_in_r²SCAN_eV": 1.78, "final-state_part_in_r²SCAN_eV": 1.3}, {"from": "free Hacac's O bonded to H and C", "eV": {"r²SCAN": 2.22, "HSE06": 2.3, "PBEsol": 2.08}, "initial-state_part_in_r²SCAN_eV": 3.25, "final-state_part_in_r²SCAN_eV": -1.03}], "in_r²SCAN": {"bader_charge_without_and_with_the_hole_e": [-1.2, -0.74], "species'_gain_of_bader_electrons_with_the_hole": 0.13, "correction_for_the_hole's_images_already_included_eV": 2.84}}, {"line": "C 1s", "atom": "C4", "which_is": "C in Hacac, bonded to 3 H and C", "atoms_like_it_with_itself": 2, "bond_lengths_ang": {"H": [1.09, 1.09, 1.09], "C": [1.49]}, "height_over_the_clean_face's_outermost_heavy_atom_ang": 2.4, "binding_energy_eV": {"r²SCAN": 292.33, "HSE06": 292.43, "PBEsol": 292.21}, "shifts": [{"from": "free Hacac's C bonded to 3 H and C (the one at 290.88 eV in r²SCAN, 1.50 Å from its heavy neighbour)", "eV": {"r²SCAN": 1.45, "HSE06": 1.49, "PBEsol": 1.33}, "initial-state_part_in_r²SCAN_eV": 2.36, "final-state_part_in_r²SCAN_eV": -0.91}], "in_r²SCAN": {"bader_charge_without_and_with_the_hole_e": [-0.03, -1.12], "species'_gain_of_bader_electrons_with_the_hole": 0.1, "range_of_the_like_atoms'_initial-state_shifts_from_this_one_eV": [0.0, 0.13], "correction_for_the_hole's_images_already_included_eV": 2.99}}, {"line": "C 1s", "atom": "C5", "which_is": "C in Hacac, bonded to H and 2 C", "atoms_like_it_with_itself": 1, "bond_lengths_ang": {"H": [1.08], "C": [1.39, 1.39]}, "height_over_the_clean_face's_outermost_heavy_atom_ang": 2.3, "binding_energy_eV": {"r²SCAN": 291.97, "HSE06": 292.05, "PBEsol": 291.95}, "shifts": [{"from": "free Hacac's C bonded to H and 2 C", "eV": {"r²SCAN": 1.83, "HSE06": 1.89, "PBEsol": 1.71}, "initial-state_part_in_r²SCAN_eV": 2.83, "final-state_part_in_r²SCAN_eV": -1.0}], "in_r²SCAN": {"bader_charge_without_and_with_the_hole_e": [0.12, -1.25], "species'_gain_of_bader_electrons_with_the_hole": 0.13, "correction_for_the_hole's_images_already_included_eV": 2.93}}, {"line": "Hf 4f7/2", "atom": "Hf6", "which_is": "surface Hf bonded to 5 F and O, and to O of the species", "atoms_like_it_with_itself": 1, "bond_lengths_ang": {"F": [1.96, 2.08, 2.18, 2.21, 2.21], "O": [2.23], "species O": [1.98]}, "height_over_the_clean_face's_outermost_heavy_atom_ang": -0.8, "binding_energy_eV": {"r²SCAN": 25.65, "HSE06": 25.83, "PBEsol": 25.05}, "shifts": [{"from": "the substrate's own line", "eV": {"r²SCAN": 1.84, "HSE06": 1.93, "PBEsol": 1.76}, "initial-state_part_in_r²SCAN_eV": 1.44, "final-state_part_in_r²SCAN_eV": 0.4}], "in_r²SCAN": {"bader_charge_without_and_with_the_hole_e": [2.8, 2.97], "correction_for_the_hole's_images_already_included_eV": 2.59}}, {"line": "O 1s", "atom": "O7", "which_is": "surface O bonded to 3 Hf", "atoms_like_it_with_itself": 3, "bond_lengths_ang": {"Hf": [2.04, 2.08, 2.1]}, "height_over_the_clean_face's_outermost_heavy_atom_ang": -4.7, "binding_energy_eV": {"r²SCAN": 537.37, "HSE06": 537.48, "PBEsol": 537.37}, "shifts": [{"from": "the substrate's own line", "eV": {"r²SCAN": -0.47, "HSE06": -0.47, "PBEsol": -0.46}, "initial-state_part_in_r²SCAN_eV": -0.35, "final-state_part_in_r²SCAN_eV": -0.12}], "in_r²SCAN": {"bader_charge_without_and_with_the_hole_e": [-1.27, -0.77], "range_of_the_like_atoms'_initial-state_shifts_from_this_one_eV": [-0.02, 0.32], "correction_for_the_hole's_images_already_included_eV": 2.23}}, {"line": "F 1s", "atom": "F8", "which_is": "surface F bonded to 2 Hf", "atoms_like_it_with_itself": 2, "bond_lengths_ang": {"Hf": [1.96, 2.58]}, "height_over_the_clean_face's_outermost_heavy_atom_ang": -0.3, "binding_energy_eV": {"r²SCAN": 692.09, "HSE06": 692.12, "PBEsol": 691.95}, "in_r²SCAN": {"bader_charge_without_and_with_the_hole_e": [-0.71, 0.0], "range_of_the_like_atoms'_initial-state_shifts_from_this_one_eV": [0.0, 0.37], "correction_for_the_hole's_images_already_included_eV": 2.56}}, {"line": "F 1s", "atom": "F9", "which_is": "surface F bonded to 2 Hf", "atoms_like_it_with_itself": 1, "bond_lengths_ang": {"Hf": [2.06, 2.08]}, "height_over_the_clean_face's_outermost_heavy_atom_ang": -3.0, "binding_energy_eV": {"r²SCAN": 693.38, "HSE06": 693.43, "PBEsol": 693.13}, "in_r²SCAN": {"bader_charge_without_and_with_the_hole_e": [-0.76, -0.03], "correction_for_the_hole's_images_already_included_eV": 2.32}}, {"line": "Hf 4f7/2", "atom": "Hf10", "which_is": "surface Hf bonded to 5 F and 3 O", "atoms_like_it_with_itself": 1, "bond_lengths_ang": {"F": [1.93, 2.08, 2.23, 2.46, 2.58], "O": [2.01, 2.1, 2.12]}, "height_over_the_clean_face's_outermost_heavy_atom_ang": -2.0, "binding_energy_eV": {"r²SCAN": 24.7, "HSE06": 24.85, "PBEsol": 24.15}, "shifts": [{"from": "the substrate's own line", "eV": {"r²SCAN": 0.9, "HSE06": 0.95, "PBEsol": 0.85}, "initial-state_part_in_r²SCAN_eV": 0.57, "final-state_part_in_r²SCAN_eV": 0.33}], "in_r²SCAN": {"bader_charge_without_and_with_the_hole_e": [2.72, 2.9], "correction_for_the_hole's_images_already_included_eV": 2.37}}], "agreement_of_the_functionals": {"shifts_whose_sign_they_agree_on": 10, "shifts_whose_sign_they_disagree_on": 0, "their_mean_span": "0.15 eV, or 8% of the shifts' mean size"}, "clean_face's_top_atoms'_binding_energies_in_r²SCAN_eV": ["F bonded to Hf, 0.0 Å deep: 690.96", "Hf bonded to 5 F and 3 O, 1.8 Å deep: 24.59", "O bonded to 3 Hf, 1.9 Å deep: 538.40", "F bonded to 2 Hf, 0.9 Å deep: 692.22", "F bonded to 3 Hf, 1.4 Å deep: 693.89", "Hf bonded to 5 F and 4 O, 2.1 Å deep: 25.17", "Hf bonded to 3 O and 4 F, 2.2 Å deep: 24.73", "Hf bonded to 3 F and 4 O, 2.7 Å deep: 24.60"], "structure": {"about": "In Å, with z along the outward normal. The atoms with lines are numbered, and the rest of the species and the slab's nearest atoms follow.", "cell_ang": [[11.87, 0.0, 0.0], [-4.945, 11.033, 0.0], [0.0, 0.0, 24.0]], "atoms": ["O1 0.00 0.00 0.00", "C2 0.84 0.59 0.79", "O3 -1.30 2.54 0.17", "C4 1.94 -0.26 1.31", "C5 0.75 1.93 1.15", "Hf6 -0.26 -0.61 -1.87", "O7 -0.23 -0.44 -5.78", "F8 0.48 -2.37 -1.41", "F9 -1.18 1.60 -4.15", "Hf10 2.40 -2.59 -3.13", "C -0.19 2.89 0.76", "C 0.04 4.33 1.01", "H 2.45 -0.75 0.47", "H 1.50 -1.06 1.92", "H 2.66 0.30 1.89", "H 1.58 2.31 1.73", "H -0.85 4.78 1.47", "H 0.91 4.51 1.63", "H 0.18 4.83 0.05", "H -1.79 3.34 -0.16", "F -2.56 4.68 -0.98", "F 3.22 -2.80 -1.40", "O 1.80 -0.71 -2.73", "Hf -1.97 -0.39 -6.86", "Hf -3.01 1.00 -3.44", "Hf 1.01 1.11 -6.41", "Hf 0.28 3.05 -3.83", "F 1.45 -4.36 -2.59", "F 0.42 1.32 -2.25", "Hf 0.84 -2.20 -6.11", "O 2.63 -3.08 -5.16", "O 0.47 -2.51 -4.01", "F 0.67 6.05 -1.62", "F -1.95 0.75 -1.73", "F -1.71 -0.89 -3.51", "F -2.08 -1.75 -1.36", "F 4.59 -2.31 -3.44", "F -0.77 3.71 -2.23", "O 2.15 -0.66 -6.38", "F 3.74 -4.65 -3.28", "O -0.92 -2.20 -7.45", "O -1.43 4.09 -4.57", "O -3.11 0.42 -5.32", "O -1.04 1.61 -7.12"]}, "run_times": ["the ground state of a slab in VASP, in PBEsol and then r²SCAN and then HSE06, with its answer to a field (147 atoms): 3,358 s on 16 vCPUs (Intel Xeon).", "a core hole of a slab in VASP, in PBEsol and then r²SCAN and then HSE06, 10 runs (147 atoms): 2,246 to 3,548 s each on 16 vCPUs (AMD EPYC, Intel Xeon)."]}